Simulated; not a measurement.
{"formula": "K3GdP2", "space_group": "Ibam", "property": "effective masses", "method": {"name": "r²SCAN+rVV10 without spin–orbit coupling or phonons, as the bare bands' conductivity masses, averaged over each edge's carriers at 300 K", "program": "The DFT code and BoltzTraP2 26.3.1", "known_error": "We have no test on magnets, whose masses depend strongly on the functional."}, "notes": ["A carrier's mass is the harmonic mean over directions.", "The distance to the next band is the least at one k-point, among the states within 0.1 eV of the edge.", "A density-of-states mass is that of one band with both spins which would hold as many carriers.", "Spin–orbit coupling on its heavy atoms can change the masses markedly.", "The moments are held in their order, which a real crystal may have lost at 300 K. Another order, even of nearly the same energy, can halve or double a heavy mass.", "The remaining notes are on the crystal's structure and ground state.", "The gap in r²SCAN+rVV10 is typically 20 to 30% too narrow, by our tests.", "r²SCAN+rVV10 can choose the wrong magnetic order, or give one to a crystal that really has none."], "caution": "The crystal's structure or ground state is in some doubt; see the notes after the results.", "structure": {"cell": {"a": 7.742, "b": 14.922, "c": 7.138}, "sites": [["K", "4a", 0, 0, 0.25], ["K", "8j", 0.2101, 0.3071, 0], ["Gd", "4b", 0.5, 0, 0.25], ["P", "8j", 0.1958, 0.5987, 0]], "relaxed_in": "r²SCAN+rVV10", "starting_structure": "a calculated one from the Open Quantum Materials Database"}, "values": {"electron_mass_mₑ": 0.47, "electron_masses_by_direction_mₑ": {"along c": 0.39, "along a": 0.5, "along b": 0.54}, "electron_density_of_states_mass_mₑ": 0.38, "effective_density_of_conduction_states_at_300_K_per_cm3": 5.9e+18, "conduction_bottom_at": "Γ", "distance_to_the_next_conduction_band_of_its_spin_eV": 0.29, "distance_to_the_conduction_bottom_of_the_other_spin_eV": 0.02, "hole_mass_mₑ": 1.2, "hole_masses_by_direction_mₑ": {"along c": 0.5, "along a": 2.8, "along b": 22}, "hole_density_of_states_mass_mₑ": 1.4, "effective_density_of_valence_states_at_300_K_per_cm3": 4.2e+19, "valence_top_at": "Γ", "distance_to_the_next_valence_band_of_its_spin_eV": 0.16, "distance_to_the_valence_top_of_the_other_spin_eV": 0.18}, "ground_state": {"method": "r²SCAN+rVV10", "program": "dft", "energy_above_hull_meV_per_atom": 57, "magnetic_order": "ferromagnetic", "kind_of_order_is_decided_in_this_method": false}, "notes_on_the_results": {"notes": ["The remaining notes are on the crystal's structure and ground state.", "The magnetic order is undecided, since the lowest states are too close to rank with confidence.", "The gap depends on the order: in r²SCAN+rVV10 and on the same k-points, another state, with opposed spins and no net moment, has a gap that is 0.05 eV wider."]}, "run_times": {"this_property": ["r²SCAN+rVV10 single point with band energies, 6 runs (12 atoms, 128 k-points, spin-polarised): from 13 s (bands at 82 k-points) to 83 s (bands at 30 k-points) on 16 vCPUs, summing to 4.0 min.", "BoltzTraP2, band interpolation and Boltzmann transport (12 atoms, 13 bands, 445 irreducible k-points): 9 s on 4 vCPUs (AMD EPYC).", "Together these used 64 vCPU-minutes."]}}